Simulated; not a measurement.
{"material": "amorphous P₀.₆Ga₀.₄O₂.₁ on 4H-SiC", "family": "amorphous insulators on GaN and silicon carbide", "design": {"channel": "4H-SiC", "host": "P", "guest": "Ga", "share": 0.4, "nitrogen": 0}, "what": "one periodic stack of amorphous P₀.₆Ga₀.₄O₂.₁ and 4H-SiC(0001), with two interfaces", "formula": "Ga14C120H24O83P20Si120", "method": "Quenched from the melt with the learned potential PET-MAD, and partly relaxed in r²SCAN with the channel's inner planes held. The barriers use this stack's line-up, HSE06 edges for the channel, and dielectric-dependent PBE0 edges for the vibrating glass. The channel is two mirrored halves, whose backs are capped with hydrogen and face each other across a gap.", "check_against_measurements": {"summary": "Barriers for holes were compared with 18 photoemission values from three groups, mostly of simple oxides on GaN. A change of insulator within one group's values was 0.63 eV off, against 1.03 eV for predicting no change, but among the metal oxides alone it was hardly better than predicting no change. Barriers for electrons failed the same check (1.6 eV off, no better than no change), and oxynitrides, the interface's own dipole and the other properties are unchecked.", "properties": {"barrier for holes": {"bar": "missed, with an error in a change of 0.63 eV, where 0.5 was allowed and predicting no change gives 1.03", "least_change_taken_as_resolved": "0.65 eV"}}, "failed": {"barrier for electrons": "an error in a change of 1.63 eV, against a bar of 0.50 and 1.60 for predicting no change"}}, "known_limit": "Against 12 measured cases on GaN and SiC, ten of this method's conduction edges were within about 0.8 eV, as often high as low. MgO's was about 3 eV too low, and that of an oxide of Al and Ti 1.5 eV too high. So a change in the barrier for electrons between insulators was no better than predicting none.", "caveats": ["By our own rule, a cell is partly crystallised if its cations' strongest Bragg peak is over half a perfect crystal's. Glassy ones have 0.15 to 0.4 of it, and some lie between.", "The hybrid's gaps of these glasses can miss those of real films by about 2 eV either way. Silica's is 9.9 eV against a measured 8.9 (Afanas'ev and Stesmans, 2000), and MgO's barriers on GaN are 2.3 eV for holes and 0.1 for electrons, against a measured 1.2 and 2.8 (Supardan and colleagues, 2019)."], "quench_ps": 14.1, "partly_crystallised": false, "strongest_bragg_peak_of_the_cations": 0.205, "barriers_ev": {"electrons": 3.554, "holes": 1.615}, "r2scan_gap_at_one_k_point_ev": 1.676, "largest_force_left_ev_angstrom": 0.071, "structure_from_learned_potential": {"lattice_angstrom": [[9.228, 5.328, 0.0], [-9.228, 5.328, 0.0], [0.0, 0.0, 46.89]], "sites_fractional": [["Si", 0.0047, 0.5093, 0.5828], ["Si", 0.169, 0.8424, 0.5847], ["Si", 0.9948, 0.9987, 0.585], ["Si", 0.1631, 0.3328, 0.5866], ["Si", 0.3324, 0.6714, 0.5846], ["Si", 0.3324, 0.1724, 0.584], ["Si", 0.5023, 0.5096, 0.5871], ["Si", 0.6722, 0.8451, 0.5839], ["Si", 0.4969, 0.0015, 0.5834], ["Si", 0.6585, 0.3313, 0.5819], ["Si", 0.8353, 0.6642, 0.5841], ["Si", 0.8301, 0.1805, 0.5847], ["C", 0.1687, 0.6743, 0.5706], ["C", 0.3332, 0.0052, 0.5699], ["C", 0.1621, 0.1668, 0.5719], ["C", 0.3318, 0.502, 0.5729], ["C", 0.501, 0.8352, 0.5712], ["C", 0.4984, 0.3418, 0.5711], ["C", 0.6712, 0.6734, 0.5726], ["C", 0.8358, 0.0126, 0.5715], ["C", 0.6633, 0.168, 0.5698], ["C", 0.8317, 0.4982, 0.5706], ["C", 0.9979, 0.8335, 0.5713], ["C", 0.0008, 0.3398, 0.5718], ["Si", 0.1674, 0.6683, 0.5305], ["Si", 0.333, 0.0007, 0.5304], ["Si", 0.1655, 0.1664, 0.5313], ["Si", 0.333, 0.4999, 0.5317], ["Si", 0.4999, 0.8332, 0.5308], ["Si", 0.4993, 0.335, 0.5308], ["Si", 0.6674, 0.6676, 0.5313], ["Si", 0.8341, 0.003, 0.5309], ["Si", 0.6661, 0.1664, 0.5301], ["Si", 0.8331, 0.4997, 0.5302], ["Si", 0.9997, 0.8334, 0.5309], ["Si", 0.0003, 0.3341, 0.5309], ["C", 0.1667, 0.5, 0.5174], ["C", 0.3333, 0.8333, 0.5174], ["C", 0.1667, 1.0, 0.5174], ["C", 0.3333, 0.3333, 0.5174], ["C", 0.5, 0.6667, 0.5174], ["C", 0.5, 0.1667, 0.5174], ["C", 0.6667, 0.5, 0.5174], ["C", 0.8333, 0.8333, 0.5174], ["C", 0.6667, 1.0, 0.5174], ["C", 0.8333, 0.3333, 0.5174], ["C", 0.0, 0.6667, 0.5174], ["C", 0.0, 0.1667, 0.5174], ["Si", 0.1667, 0.5, 0.477], ["Si", 0.3333, 0.8333, 0.477], ["Si", 0.1667, 1.0, 0.477], ["Si", 0.3333, 0.3333, 0.477], ["Si", 0.5, 0.6667, 0.477], ["Si", 0.5, 0.1667, 0.477], ["Si", 0.6667, 0.5, 0.477], ["Si", 0.8333, 0.8333, 0.477], ["Si", 0.6667, 1.0, 0.477], ["Si", 0.8333, 0.3333, 0.477], ["Si", 0.0, 0.6667, 0.477], ["Si", 0.0, 0.1667, 0.477], ["C", 0.1667, 0.6667, 0.4636], ["C", 0.3333, 0.0, 0.4636], ["C", 0.1667, 0.1667, 0.4636], ["C", 0.3333, 0.5, 0.4636], ["C", 0.5, 0.8333, 0.4636], ["C", 0.5, 0.3333, 0.4636], ["C", 0.6667, 0.6667, 0.4636], ["C", 0.8333, 0.0, 0.4636], ["C", 0.6667, 0.1667, 0.4636], ["C", 0.8333, 0.5, 0.4636], ["C", 0.0, 0.8333, 0.4636], ["C", 0.0, 0.3333, 0.4636], ["Si", 0.1667, 0.6667, 0.4233], ["Si", 0.3333, 0.0, 0.4233], ["Si", 0.1667, 0.1667, 0.4233], ["Si", 0.3333, 0.5, 0.4233], ["Si", 0.5, 0.8333, 0.4233], ["Si", 0.5, 0.3333, 0.4233], ["Si", 0.6667, 0.6667, 0.4233], ["Si", 0.8333, 0.0, 0.4233], ["Si", 0.6667, 0.1667, 0.4233], ["Si", 0.8333, 0.5, 0.4233], ["Si", 0.0, 0.8333, 0.4233], ["Si", 0.0, 0.3333, 0.4233], ["C", 1.0, 0.5, 0.41], ["C", 0.1667, 0.8333, 0.41], ["C", 0.0, 0.0, 0.41], ["C", 0.1667, 0.3333, 0.41], ["C", 0.3333, 0.6667, 0.41], ["C", 0.3333, 0.1667, 0.41], ["C", 0.5, 0.5, 0.41], ["C", 0.6667, 0.8333, 0.41], ["C", 0.5, 1.0, 0.41], ["C", 0.6667, 0.3333, 0.41], ["C", 0.8333, 0.6667, 0.41], ["C", 0.8333, 0.1667, 0.41], ["Si", 1.0, 0.5, 0.3696], ["Si", 0.1667, 0.8333, 0.3696], ["Si", 0.0, 0.0, 0.3696], ["Si", 0.1667, 0.3333, 0.3696], ["Si", 0.3333, 0.6667, 0.3696], ["Si", 0.3333, 0.1667, 0.3696], ["Si", 0.5, 0.5, 0.3696], ["Si", 0.6667, 0.8333, 0.3696], ["Si", 0.5, 1.0, 0.3696], ["Si", 0.6667, 0.3333, 0.3696], ["Si", 0.8333, 0.6667, 0.3696], ["Si", 0.8333, 0.1667, 0.3696], ["C", 0.1667, 0.6667, 0.3562], ["C", 0.3333, 0.0, 0.3562], ["C", 0.1667, 0.1667, 0.3562], ["C", 0.3333, 0.5, 0.3562], ["C", 0.5, 0.8333, 0.3562], ["C", 0.5, 0.3333, 0.3562], ["C", 0.6667, 0.6667, 0.3562], ["C", 0.8333, 0.0, 0.3562], ["C", 0.6667, 0.1667, 0.3562], ["C", 0.8333, 0.5, 0.3562], ["C", 0.0, 0.8333, 0.3562], ["C", 0.0, 0.3333, 0.3562], ["H", 0.1667, 0.6667, 0.3334], ["H", 0.3333, 0.0, 0.3334], ["H", 0.1667, 0.1667, 0.3334], ["H", 0.3333, 0.5, 0.3334], ["H", 0.5, 0.8333, 0.3334], ["H", 0.5, 0.3333, 0.3334], ["H", 0.6667, 0.6667, 0.3334], ["H", 0.8333, 0.0, 0.3334], ["H", 0.6667, 0.1667, 0.3334], ["H", 0.8333, 0.5, 0.3334], ["H", 0.0, 0.8333, 0.3334], ["H", 0.0, 0.3333, 0.3334], ["Si", 0.0019, 0.4951, 0.9978], ["Si", 0.1642, 0.8322, 0.9997], ["Si", 0.996, 0.9906, 0.0017], ["Si", 0.1681, 0.3292, 0.0013], ["Si", 0.3398, 0.6669, 0.0005], ["Si", 0.3279, 0.1655, 0.9989], ["Si", 0.5015, 0.5001, 0.0026], ["Si", 0.6657, 0.8267, 0.0022], ["Si", 0.511, 0.0053, 0.9982], ["Si", 0.6677, 0.3362, 0.9989], ["Si", 0.8372, 0.6649, 0.0025], ["Si", 0.8311, 0.1604, 0.0004], ["C", 0.1693, 0.6658, 0.0109], ["C", 0.3364, 0.0001, 0.0102], ["C", 0.1628, 0.1604, 0.0138], ["C", 0.3329, 0.4985, 0.0145], ["C", 0.5024, 0.8353, 0.0136], ["C", 0.4965, 0.3299, 0.0128], ["C", 0.6698, 0.6636, 0.0152], ["C", 0.8321, 0.9945, 0.0138], ["C", 0.6696, 0.1698, 0.0134], ["C", 0.8374, 0.4984, 0.013], ["C", 0.0021, 0.8308, 0.0155], ["C", 0.0003, 0.3295, 0.0125], ["Si", 0.1667, 0.6664, 0.053], ["Si", 0.3343, 0.0003, 0.0528], ["Si", 0.1661, 0.1655, 0.0541], ["Si", 0.333, 0.4998, 0.0544], ["Si", 0.5004, 0.8343, 0.0539], ["Si", 0.499, 0.3322, 0.0536], ["Si", 0.6674, 0.6662, 0.0548], ["Si", 0.8331, 0.9991, 0.0542], ["Si", 0.6671, 0.1674, 0.0535], ["Si", 0.8343, 0.4993, 0.0535], ["Si", 0.0005, 0.833, 0.0548], ["Si", 0.9996, 0.3329, 0.0534], ["C", 0.1667, 0.5, 0.067], ["C", 0.3333, 0.8333, 0.067], ["C", 0.1667, 1.0, 0.067], ["C", 0.3333, 0.3333, 0.067], ["C", 0.5, 0.6667, 0.067], ["C", 0.5, 0.1667, 0.067], ["C", 0.6667, 0.5, 0.067], ["C", 0.8333, 0.8333, 0.067], ["C", 0.6667, 1.0, 0.067], ["C", 0.8333, 0.3333, 0.067], ["C", 0.0, 0.6667, 0.067], ["C", 0.0, 0.1667, 0.067], ["Si", 0.1667, 0.5, 0.1074], ["Si", 0.3333, 0.8333, 0.1074], ["Si", 0.1667, 1.0, 0.1074], ["Si", 0.3333, 0.3333, 0.1074], ["Si", 0.5, 0.6667, 0.1074], ["Si", 0.5, 0.1667, 0.1074], ["Si", 0.6667, 0.5, 0.1074], ["Si", 0.8333, 0.8333, 0.1074], ["Si", 0.6667, 1.0, 0.1074], ["Si", 0.8333, 0.3333, 0.1074], ["Si", 0.0, 0.6667, 0.1074], ["Si", 0.0, 0.1667, 0.1074], ["C", 0.1667, 0.6667, 0.1208], ["C", 0.3333, 0.0, 0.1208], ["C", 0.1667, 0.1667, 0.1208], ["C", 0.3333, 0.5, 0.1208], ["C", 0.5, 0.8333, 0.1208], ["C", 0.5, 0.3333, 0.1208], ["C", 0.6667, 0.6667, 0.1208], ["C", 0.8333, 0.0, 0.1208], ["C", 0.6667, 0.1667, 0.1208], ["C", 0.8333, 0.5, 0.1208], ["C", 0.0, 0.8333, 0.1208], ["C", 0.0, 0.3333, 0.1208], ["Si", 0.1667, 0.6667, 0.1611], ["Si", 0.3333, 0.0, 0.1611], ["Si", 0.1667, 0.1667, 0.1611], ["Si", 0.3333, 0.5, 0.1611], ["Si", 0.5, 0.8333, 0.1611], ["Si", 0.5, 0.3333, 0.1611], ["Si", 0.6667, 0.6667, 0.1611], ["Si", 0.8333, 0.0, 0.1611], ["Si", 0.6667, 0.1667, 0.1611], ["Si", 0.8333, 0.5, 0.1611], ["Si", 0.0, 0.8333, 0.1611], ["Si", 0.0, 0.3333, 0.1611], ["C", 1.0, 0.5, 0.1744], ["C", 0.1667, 0.8333, 0.1744], ["C", 0.0, 0.0, 0.1744], ["C", 0.1667, 0.3333, 0.1744], ["C", 0.3333, 0.6667, 0.1744], ["C", 0.3333, 0.1667, 0.1744], ["C", 0.5, 0.5, 0.1744], ["C", 0.6667, 0.8333, 0.1744], ["C", 0.5, 1.0, 0.1744], ["C", 0.6667, 0.3333, 0.1744], ["C", 0.8333, 0.6667, 0.1744], ["C", 0.8333, 0.1667, 0.1744], ["Si", 1.0, 0.5, 0.2148], ["Si", 0.1667, 0.8333, 0.2148], ["Si", 0.0, 0.0, 0.2148], ["Si", 0.1667, 0.3333, 0.2148], ["Si", 0.3333, 0.6667, 0.2148], ["Si", 0.3333, 0.1667, 0.2148], ["Si", 0.5, 0.5, 0.2148], ["Si", 0.6667, 0.8333, 0.2148], ["Si", 0.5, 1.0, 0.2148], ["Si", 0.6667, 0.3333, 0.2148], ["Si", 0.8333, 0.6667, 0.2148], ["Si", 0.8333, 0.1667, 0.2148], ["C", 0.1667, 0.6667, 0.2282], ["C", 0.3333, 0.0, 0.2282], ["C", 0.1667, 0.1667, 0.2282], ["C", 0.3333, 0.5, 0.2282], ["C", 0.5, 0.8333, 0.2282], ["C", 0.5, 0.3333, 0.2282], ["C", 0.6667, 0.6667, 0.2282], ["C", 0.8333, 0.0, 0.2282], ["C", 0.6667, 0.1667, 0.2282], ["C", 0.8333, 0.5, 0.2282], ["C", 0.0, 0.8333, 0.2282], ["C", 0.0, 0.3333, 0.2282], ["H", 0.1667, 0.6667, 0.2511], ["H", 0.3333, 0.0, 0.2511], ["H", 0.1667, 0.1667, 0.2511], ["H", 0.3333, 0.5, 0.2511], ["H", 0.5, 0.8333, 0.2511], ["H", 0.5, 0.3333, 0.2511], ["H", 0.6667, 0.6667, 0.2511], ["H", 0.8333, 0.0, 0.2511], ["H", 0.6667, 0.1667, 0.2511], ["H", 0.8333, 0.5, 0.2511], ["H", 0.0, 0.8333, 0.2511], ["H", 0.0, 0.3333, 0.2511], ["Ga", 0.5854, 0.6517, 0.652], ["O", 0.8096, 0.5932, 0.7221], ["O", 0.7237, 0.3346, 0.8632], ["O", 0.8175, 0.2213, 0.6201], ["Ga", 0.0015, 0.6318, 0.7277], ["O", 0.7801, 0.781, 0.6553], ["O", 0.5089, 0.6433, 0.9221], ["P", 0.5577, 0.2155, 0.8731], ["Ga", 0.2151, 0.2656, 0.7366], ["O", 0.7596, 0.1244, 0.8228], ["O", 0.9816, 0.9553, 0.9663], ["O", 0.874, 0.4459, 0.8175], ["O", 0.9626, 0.9631, 0.6196], ["O", 0.2627, 0.5419, 0.664], ["O", 0.6708, 0.9515, 0.9254], ["O", 0.0028, 0.4807, 0.9636], ["P", 0.829, 0.927, 0.6404], ["O", 0.2215, 0.3175, 0.872], ["O", 0.9242, 0.8871, 0.7372], ["O", 0.8154, 0.1266, 0.9664], ["O", 0.1801, 0.6625, 0.9273], ["O", 0.694, 0.8761, 0.6183], ["O", 0.3358, 0.1738, 0.6182], ["O", 0.8225, 0.4224, 0.6532], ["O", 0.7345, 0.6657, 0.7706], ["O", 0.1079, 0.1486, 0.9252], ["P", 0.0898, 0.1687, 0.7933], ["O", 0.8582, 0.6864, 0.9671], ["P", 0.7984, 0.4647, 0.8411], ["O", 0.7347, 0.1921, 0.7744], ["O", 0.9382, 0.6098, 0.7652], ["O", 0.523, 0.3245, 0.6856], ["O", 0.2946, 0.1643, 0.9637], ["P", 0.3407, 0.6937, 0.6525], ["P", 0.0, 0.3681, 0.7103], ["O", 0.036, 0.9337, 0.6859], ["Ga", 0.8472, 0.6668, 0.8935], ["O", 0.0891, 0.5367, 0.7141], ["P", 0.2328, 0.2439, 0.9443], ["O", 0.1362, 0.1967, 0.8255], ["O", 0.5862, 0.654, 0.8304], ["Ga", 0.7314, 0.0729, 0.8613], ["O", 0.7492, 0.9663, 0.7797], ["Ga", 0.8478, 0.863, 0.7786], ["O", 0.7764, 0.7669, 0.8727], ["O", 0.8365, 0.8469, 0.8212], ["O", 0.0692, 0.3888, 0.9201], ["Ga", 0.6851, 0.2579, 0.7433], ["O", 0.6692, 0.4087, 0.7598], ["O", 0.6615, 0.3541, 0.9656], ["Ga", 0.5179, 0.4685, 0.9084], ["Ga", 0.3448, 0.0214, 0.633], ["Ga", 0.497, 0.1429, 0.6905], ["O", 0.974, 0.814, 0.9208], ["P", 0.725, 0.798, 0.8446], ["O", 0.3846, 0.3986, 0.827], ["P", 0.6874, 0.0718, 0.9428], ["O", 0.6454, 0.7937, 0.9673], ["O", 0.0156, 0.536, 0.6187], ["O", 0.9015, 0.1336, 0.8773], ["O", 0.6516, 0.4643, 0.8285], ["O", 0.3246, 0.0319, 0.6714], ["Ga", 0.72, 0.3772, 0.9278], ["O", 0.6421, 0.3109, 0.6173], ["P", 0.5094, 0.6627, 0.9531], ["P", 0.9248, 0.575, 0.6388], ["O", 0.6415, 0.1684, 0.6622], ["O", 0.5071, 0.5275, 0.9679], ["P", 0.0535, 0.5176, 0.9294], ["O", 0.8828, 0.5977, 0.8604], ["O", 0.321, 0.6815, 0.6191], ["O", 0.7055, 0.547, 0.919], ["O", 0.5138, 0.5284, 0.6213], ["O", 0.2188, 0.2747, 0.7758], ["P", 0.0549, 0.9385, 0.7184], ["O", 0.4452, 0.2043, 0.8538], ["O", 0.9132, 0.5054, 0.9164], ["O", 0.846, 0.3225, 0.7193], ["O", 0.5242, 0.4974, 0.8713], ["O", 0.0022, 0.3255, 0.6792], ["O", 0.579, 0.0849, 0.8771], ["O", 0.3972, 0.3868, 0.7247], ["O", 0.86, 0.052, 0.6579], ["O", 0.5507, 0.2823, 0.903], ["O", 0.5176, 0.5496, 0.6847], ["P", 0.9861, 0.8226, 0.9524], ["O", 0.1816, 0.0839, 0.728], ["P", 0.7256, 0.267, 0.6385], ["O", 0.5017, 0.7659, 0.6586], ["O", 0.995, 0.6692, 0.664], ["P", 0.7815, 0.5688, 0.7549], ["O", 0.1755, 0.8596, 0.6192], ["O", 0.1291, 0.8349, 0.9647], ["O", 0.0669, 0.3002, 0.7294], ["O", 0.2782, 0.3017, 0.6778], ["O", 0.5337, 0.1153, 0.7256], ["Ga", 0.1551, 0.8493, 0.6765], ["P", 0.5351, 0.497, 0.8397], ["O", 0.281, 0.7821, 0.6654], ["P", 0.7924, 0.1155, 0.792], ["O", 0.3536, 0.3559, 0.9271], ["Ga", 0.0578, 0.2473, 0.8959], ["O", 0.545, 0.0216, 0.9637], ["O", 0.9678, 0.2084, 0.7893], ["O", 0.6493, 0.8815, 0.8516], ["O", 0.1398, 0.3158, 0.6203], ["O", 0.1832, 0.3218, 0.9666], ["O", 0.0391, 0.013, 0.7867], ["O", 0.493, 0.004, 0.6177], ["O", 0.3753, 0.6669, 0.9657], ["Ga", 0.1573, 0.347, 0.658], ["O", 0.7293, 0.2097, 0.9271], ["P", 0.4287, 0.3907, 0.6924], ["P", 0.2231, 0.3538, 0.8404], ["O", 0.1801, 0.4576, 0.8319], ["O", 0.8432, 0.6302, 0.6198], ["O", 0.1229, 0.8275, 0.7189]]}, "structure_after_r2scan": {"lattice_angstrom": [[9.228, 5.328, 0.0], [-9.228, 5.328, 0.0], [0.0, 0.0, 46.89]], "sites_fractional": [["Si", 0.0042, 0.5065, 0.5825], ["Si", 0.1685, 0.8392, 0.5842], ["Si", 0.994, 0.9951, 0.5849], ["Si", 0.162, 0.3293, 0.5865], ["Si", 0.3319, 0.6689, 0.5846], ["Si", 0.3314, 0.169, 0.5843], ["Si", 0.5018, 0.5068, 0.5871], ["Si", 0.6711, 0.8423, 0.584], ["Si", 0.4959, 0.9993, 0.5836], ["Si", 0.6584, 0.3288, 0.5821], ["Si", 0.835, 0.6615, 0.5842], ["Si", 0.8299, 0.1773, 0.5844], ["C", 0.1685, 0.6715, 0.5704], ["C", 0.3328, 0.003, 0.5697], ["C", 0.1617, 0.1641, 0.5718], ["C", 0.3312, 0.4997, 0.5729], ["C", 0.5004, 0.8331, 0.5713], ["C", 0.4979, 0.3389, 0.5713], ["C", 0.6709, 0.6713, 0.5726], ["C", 0.8352, 0.0097, 0.5714], ["C", 0.6629, 0.1657, 0.5698], ["C", 0.831, 0.4959, 0.5704], ["C", 0.9975, 0.8307, 0.5711], ["C", 0.0004, 0.3374, 0.5716], ["Si", 0.1674, 0.6678, 0.5305], ["Si", 0.333, 0.0004, 0.5305], ["Si", 0.1654, 0.1658, 0.5314], ["Si", 0.3329, 0.4994, 0.5318], ["Si", 0.4999, 0.8329, 0.5309], ["Si", 0.4991, 0.3345, 0.531], ["Si", 0.6675, 0.6673, 0.5314], ["Si", 0.8341, 0.0026, 0.5309], ["Si", 0.6659, 0.1659, 0.5302], ["Si", 0.8329, 0.4992, 0.5303], ["Si", 0.9996, 0.8329, 0.5309], ["Si", 0.0002, 0.3337, 0.531], ["C", 0.1667, 0.5, 0.5174], ["C", 0.3333, 0.8333, 0.5174], ["C", 0.1667, 1.0, 0.5174], ["C", 0.3333, 0.3333, 0.5174], ["C", 0.5, 0.6667, 0.5174], ["C", 0.5, 0.1667, 0.5174], ["C", 0.6667, 0.5, 0.5174], ["C", 0.8333, 0.8333, 0.5174], ["C", 0.6667, 1.0, 0.5174], ["C", 0.8333, 0.3333, 0.5174], ["C", 0.0, 0.6667, 0.5174], ["C", 0.0, 0.1667, 0.5174], ["Si", 0.1667, 0.5, 0.477], ["Si", 0.3333, 0.8333, 0.477], ["Si", 0.1667, 1.0, 0.477], ["Si", 0.3333, 0.3333, 0.477], ["Si", 0.5, 0.6667, 0.477], ["Si", 0.5, 0.1667, 0.477], ["Si", 0.6667, 0.5, 0.477], ["Si", 0.8333, 0.8333, 0.477], ["Si", 0.6667, 1.0, 0.477], ["Si", 0.8333, 0.3333, 0.477], ["Si", 0.0, 0.6667, 0.477], ["Si", 0.0, 0.1667, 0.477], ["C", 0.1667, 0.6667, 0.4636], ["C", 0.3333, 0.0, 0.4636], ["C", 0.1667, 0.1667, 0.4636], ["C", 0.3333, 0.5, 0.4636], ["C", 0.5, 0.8333, 0.4636], ["C", 0.5, 0.3333, 0.4636], ["C", 0.6667, 0.6667, 0.4636], ["C", 0.8333, 0.0, 0.4636], ["C", 0.6667, 0.1667, 0.4636], ["C", 0.8333, 0.5, 0.4636], ["C", 0.0, 0.8333, 0.4636], ["C", 0.0, 0.3333, 0.4636], ["Si", 0.1667, 0.6667, 0.4233], ["Si", 0.3333, 0.0, 0.4233], ["Si", 0.1667, 0.1667, 0.4233], ["Si", 0.3333, 0.5, 0.4233], ["Si", 0.5, 0.8333, 0.4233], ["Si", 0.5, 0.3333, 0.4233], ["Si", 0.6667, 0.6667, 0.4233], ["Si", 0.8333, 0.0, 0.4233], ["Si", 0.6667, 0.1667, 0.4233], ["Si", 0.8333, 0.5, 0.4233], ["Si", 0.0, 0.8333, 0.4233], ["Si", 0.0, 0.3333, 0.4233], ["C", 1.0, 0.5, 0.41], ["C", 0.1667, 0.8333, 0.41], ["C", 0.0, 0.0, 0.41], ["C", 0.1667, 0.3333, 0.41], ["C", 0.3333, 0.6667, 0.41], ["C", 0.3333, 0.1667, 0.41], ["C", 0.5, 0.5, 0.41], ["C", 0.6667, 0.8333, 0.41], ["C", 0.5, 1.0, 0.41], ["C", 0.6667, 0.3333, 0.41], ["C", 0.8333, 0.6667, 0.41], ["C", 0.8333, 0.1667, 0.41], ["Si", 1.0, 0.5, 0.3696], ["Si", 0.1667, 0.8333, 0.3696], ["Si", 0.0, 0.0, 0.3696], ["Si", 0.1667, 0.3333, 0.3696], ["Si", 0.3333, 0.6667, 0.3696], ["Si", 0.3333, 0.1667, 0.3696], ["Si", 0.5, 0.5, 0.3696], ["Si", 0.6667, 0.8333, 0.3696], ["Si", 0.5, 1.0, 0.3696], ["Si", 0.6667, 0.3333, 0.3696], ["Si", 0.8333, 0.6667, 0.3696], ["Si", 0.8333, 0.1667, 0.3696], ["C", 0.1667, 0.6667, 0.3562], ["C", 0.3333, 0.0, 0.3562], ["C", 0.1667, 0.1667, 0.3562], ["C", 0.3333, 0.5, 0.3562], ["C", 0.5, 0.8333, 0.3562], ["C", 0.5, 0.3333, 0.3562], ["C", 0.6667, 0.6667, 0.3562], ["C", 0.8333, 0.0, 0.3562], ["C", 0.6667, 0.1667, 0.3562], ["C", 0.8333, 0.5, 0.3562], ["C", 0.0, 0.8333, 0.3562], ["C", 0.0, 0.3333, 0.3562], ["H", 0.1667, 0.6667, 0.3334], ["H", 0.3333, 0.0, 0.3334], ["H", 0.1667, 0.1667, 0.3334], ["H", 0.3333, 0.5, 0.3334], ["H", 0.5, 0.8333, 0.3334], ["H", 0.5, 0.3333, 0.3334], ["H", 0.6667, 0.6667, 0.3334], ["H", 0.8333, 0.0, 0.3334], ["H", 0.6667, 0.1667, 0.3334], ["H", 0.8333, 0.5, 0.3334], ["H", 0.0, 0.8333, 0.3334], ["H", 0.0, 0.3333, 0.3334], ["Si", 1.0, 0.4952, 0.9976], ["Si", 0.1639, 0.8325, 0.9995], ["Si", 0.9964, 0.9913, 0.001], ["Si", 0.1686, 0.3304, 0.0006], ["Si", 0.3377, 0.6678, 0.0011], ["Si", 0.3291, 0.1677, 0.998], ["Si", 0.5015, 0.502, 0.0022], ["Si", 0.6657, 0.8287, 0.0027], ["Si", 0.5117, 0.0056, 0.9978], ["Si", 0.6658, 0.3345, 0.9988], ["Si", 0.8361, 0.6649, 0.0023], ["Si", 0.8319, 0.1611, 0.0004], ["C", 0.1676, 0.6659, 0.0112], ["C", 0.3368, 0.0012, 0.0096], ["C", 0.1632, 0.1614, 0.0133], ["C", 0.3325, 0.4992, 0.0143], ["C", 0.5015, 0.8359, 0.014], ["C", 0.4963, 0.3316, 0.0127], ["C", 0.6696, 0.6647, 0.0151], ["C", 0.8332, 0.9955, 0.0139], ["C", 0.6697, 0.1694, 0.0134], ["C", 0.8357, 0.498, 0.0129], ["C", 0.0017, 0.8313, 0.0154], ["C", 0.0009, 0.3304, 0.0122], ["Si", 0.1664, 0.6664, 0.053], ["Si", 0.3344, 0.0006, 0.0525], ["Si", 0.1659, 0.1654, 0.0537], ["Si", 0.3328, 0.4996, 0.0542], ["Si", 0.5002, 0.8345, 0.0539], ["Si", 0.4988, 0.3325, 0.0533], ["Si", 0.6674, 0.6661, 0.0547], ["Si", 0.8334, 0.999, 0.0541], ["Si", 0.6671, 0.1672, 0.0534], ["Si", 0.8339, 0.4991, 0.0533], ["Si", 0.0004, 0.8331, 0.0546], ["Si", 0.9998, 0.3329, 0.0532], ["C", 0.1667, 0.5, 0.067], ["C", 0.3333, 0.8333, 0.067], ["C", 0.1667, 1.0, 0.067], ["C", 0.3333, 0.3333, 0.067], ["C", 0.5, 0.6667, 0.067], ["C", 0.5, 0.1667, 0.067], ["C", 0.6667, 0.5, 0.067], ["C", 0.8333, 0.8333, 0.067], ["C", 0.6667, 1.0, 0.067], ["C", 0.8333, 0.3333, 0.067], ["C", 0.0, 0.6667, 0.067], ["C", 0.0, 0.1667, 0.067], ["Si", 0.1667, 0.5, 0.1074], ["Si", 0.3333, 0.8333, 0.1074], ["Si", 0.1667, 1.0, 0.1074], ["Si", 0.3333, 0.3333, 0.1074], ["Si", 0.5, 0.6667, 0.1074], ["Si", 0.5, 0.1667, 0.1074], ["Si", 0.6667, 0.5, 0.1074], ["Si", 0.8333, 0.8333, 0.1074], ["Si", 0.6667, 1.0, 0.1074], ["Si", 0.8333, 0.3333, 0.1074], ["Si", 0.0, 0.6667, 0.1074], ["Si", 0.0, 0.1667, 0.1074], ["C", 0.1667, 0.6667, 0.1208], ["C", 0.3333, 0.0, 0.1208], ["C", 0.1667, 0.1667, 0.1208], ["C", 0.3333, 0.5, 0.1208], ["C", 0.5, 0.8333, 0.1208], ["C", 0.5, 0.3333, 0.1208], ["C", 0.6667, 0.6667, 0.1208], ["C", 0.8333, 0.0, 0.1208], ["C", 0.6667, 0.1667, 0.1208], ["C", 0.8333, 0.5, 0.1208], ["C", 0.0, 0.8333, 0.1208], ["C", 0.0, 0.3333, 0.1208], ["Si", 0.1667, 0.6667, 0.1611], ["Si", 0.3333, 0.0, 0.1611], ["Si", 0.1667, 0.1667, 0.1611], ["Si", 0.3333, 0.5, 0.1611], ["Si", 0.5, 0.8333, 0.1611], ["Si", 0.5, 0.3333, 0.1611], ["Si", 0.6667, 0.6667, 0.1611], ["Si", 0.8333, 0.0, 0.1611], ["Si", 0.6667, 0.1667, 0.1611], ["Si", 0.8333, 0.5, 0.1611], ["Si", 0.0, 0.8333, 0.1611], ["Si", 0.0, 0.3333, 0.1611], ["C", 1.0, 0.5, 0.1744], ["C", 0.1667, 0.8333, 0.1744], ["C", 0.0, 0.0, 0.1744], ["C", 0.1667, 0.3333, 0.1744], ["C", 0.3333, 0.6667, 0.1744], ["C", 0.3333, 0.1667, 0.1744], ["C", 0.5, 0.5, 0.1744], ["C", 0.6667, 0.8333, 0.1744], ["C", 0.5, 1.0, 0.1744], ["C", 0.6667, 0.3333, 0.1744], ["C", 0.8333, 0.6667, 0.1744], ["C", 0.8333, 0.1667, 0.1744], ["Si", 1.0, 0.5, 0.2148], ["Si", 0.1667, 0.8333, 0.2148], ["Si", 0.0, 0.0, 0.2148], ["Si", 0.1667, 0.3333, 0.2148], ["Si", 0.3333, 0.6667, 0.2148], ["Si", 0.3333, 0.1667, 0.2148], ["Si", 0.5, 0.5, 0.2148], ["Si", 0.6667, 0.8333, 0.2148], ["Si", 0.5, 1.0, 0.2148], ["Si", 0.6667, 0.3333, 0.2148], ["Si", 0.8333, 0.6667, 0.2148], ["Si", 0.8333, 0.1667, 0.2148], ["C", 0.1667, 0.6667, 0.2282], ["C", 0.3333, 0.0, 0.2282], ["C", 0.1667, 0.1667, 0.2282], ["C", 0.3333, 0.5, 0.2282], ["C", 0.5, 0.8333, 0.2282], ["C", 0.5, 0.3333, 0.2282], ["C", 0.6667, 0.6667, 0.2282], ["C", 0.8333, 0.0, 0.2282], ["C", 0.6667, 0.1667, 0.2282], ["C", 0.8333, 0.5, 0.2282], ["C", 0.0, 0.8333, 0.2282], ["C", 0.0, 0.3333, 0.2282], ["H", 0.1667, 0.6667, 0.2511], ["H", 0.3333, 0.0, 0.2511], ["H", 0.1667, 0.1667, 0.2511], ["H", 0.3333, 0.5, 0.2511], ["H", 0.5, 0.8333, 0.2511], ["H", 0.5, 0.3333, 0.2511], ["H", 0.6667, 0.6667, 0.2511], ["H", 0.8333, 0.0, 0.2511], ["H", 0.6667, 0.1667, 0.2511], ["H", 0.8333, 0.5, 0.2511], ["H", 0.0, 0.8333, 0.2511], ["H", 0.0, 0.3333, 0.2511], ["Ga", 0.5822, 0.6397, 0.6531], ["O", 0.8294, 0.5621, 0.7284], ["O", 0.701, 0.3164, 0.8692], ["O", 0.8172, 0.2168, 0.6199], ["Ga", 0.0243, 0.6068, 0.7334], ["O", 0.7768, 0.7731, 0.6551], ["O", 0.5054, 0.6623, 0.9225], ["P", 0.5349, 0.1759, 0.8756], ["Ga", 0.2179, 0.235, 0.7383], ["O", 0.7526, 0.0851, 0.8229], ["O", 0.9834, 0.955, 0.9656], ["O", 0.8458, 0.3898, 0.822], ["O", 0.9581, 0.9525, 0.6191], ["O", 0.2597, 0.5281, 0.6624], ["O", 0.678, 0.9523, 0.9252], ["O", 0.9999, 0.4828, 0.9634], ["P", 0.8268, 0.9194, 0.6403], ["O", 0.2093, 0.3403, 0.8703], ["O", 0.9379, 0.8536, 0.7444], ["O", 0.8192, 0.1258, 0.9665], ["O", 0.1674, 0.6571, 0.9252], ["O", 0.6931, 0.8741, 0.6185], ["O", 0.3319, 0.166, 0.6184], ["O", 0.8237, 0.4172, 0.6531], ["O", 0.7558, 0.6267, 0.7778], ["O", 0.1177, 0.1573, 0.924], ["P", 0.0801, 0.1402, 0.7953], ["O", 0.8556, 0.6855, 0.967], ["P", 0.7783, 0.4289, 0.8443], ["O", 0.7028, 0.1116, 0.7724], ["O", 0.9601, 0.573, 0.7708], ["O", 0.5211, 0.313, 0.6835], ["O", 0.3005, 0.1724, 0.9628], ["P", 0.3387, 0.6821, 0.6525], ["P", 0.0019, 0.3368, 0.7119], ["O", 0.0331, 0.9071, 0.6921], ["Ga", 0.8492, 0.6333, 0.8962], ["O", 0.0979, 0.5027, 0.718], ["P", 0.2419, 0.2541, 0.9431], ["O", 0.1171, 0.1898, 0.8272], ["O", 0.5717, 0.623, 0.8355], ["Ga", 0.7267, 0.048, 0.862], ["O", 0.7415, 0.9079, 0.7841], ["Ga", 0.8565, 0.8229, 0.7853], ["O", 0.7444, 0.7147, 0.8787], ["O", 0.8326, 0.8042, 0.8281], ["O", 0.0552, 0.3826, 0.9201], ["Ga", 0.6857, 0.2222, 0.745], ["O", 0.6883, 0.373, 0.7652], ["O", 0.652, 0.3417, 0.9656], ["Ga", 0.5207, 0.5099, 0.9074], ["Ga", 0.3376, 0.0122, 0.6334], ["Ga", 0.4979, 0.1337, 0.6901], ["O", 0.9704, 0.8034, 0.9208], ["P", 0.7145, 0.7616, 0.8497], ["O", 0.3723, 0.3753, 0.8269], ["P", 0.6932, 0.0717, 0.9426], ["O", 0.6436, 0.7997, 0.9677], ["O", 0.0146, 0.5314, 0.6182], ["O", 0.8995, 0.1228, 0.8775], ["O", 0.6359, 0.4314, 0.8297], ["O", 0.3211, 0.0183, 0.6721], ["Ga", 0.6836, 0.348, 0.9268], ["O", 0.6425, 0.3071, 0.6174], ["P", 0.5066, 0.6713, 0.9541], ["P", 0.9254, 0.5704, 0.6387], ["O", 0.6426, 0.1617, 0.6618], ["O", 0.5057, 0.5354, 0.9675], ["P", 0.042, 0.5128, 0.9291], ["O", 0.871, 0.5714, 0.8604], ["O", 0.321, 0.6783, 0.6191], ["O", 0.6859, 0.5222, 0.9193], ["O", 0.5145, 0.5244, 0.6213], ["O", 0.2087, 0.2434, 0.7774], ["P", 0.0627, 0.9081, 0.7241], ["O", 0.4285, 0.164, 0.8545], ["O", 0.898, 0.4976, 0.9169], ["O", 0.8494, 0.2887, 0.722], ["O", 0.4977, 0.4347, 0.873], ["O", 0.0012, 0.3118, 0.6797], ["O", 0.5706, 0.0533, 0.8763], ["O", 0.3954, 0.3615, 0.7247], ["O", 0.8645, 0.0459, 0.6578], ["O", 0.5156, 0.2199, 0.9062], ["O", 0.5124, 0.5358, 0.6855], ["P", 0.9854, 0.8198, 0.9522], ["O", 0.1921, 0.0539, 0.7328], ["P", 0.7258, 0.2623, 0.6384], ["O", 0.4994, 0.7542, 0.6587], ["O", 0.9974, 0.6646, 0.6636], ["P", 0.8031, 0.5326, 0.7612], ["O", 0.1735, 0.8526, 0.6185], ["O", 0.128, 0.8315, 0.9646], ["O", 0.0651, 0.2547, 0.7274], ["O", 0.2761, 0.2887, 0.6774], ["O", 0.5308, 0.1016, 0.7249], ["Ga", 0.157, 0.8344, 0.6795], ["P", 0.5195, 0.4616, 0.8416], ["O", 0.2786, 0.7683, 0.666], ["P", 0.7765, 0.0606, 0.7925], ["O", 0.3636, 0.3685, 0.9265], ["Ga", 0.0532, 0.2466, 0.8955], ["O", 0.5494, 0.0201, 0.9633], ["O", 0.95, 0.162, 0.7866], ["O", 0.6481, 0.8537, 0.8557], ["O", 0.1353, 0.3061, 0.6201], ["O", 0.1878, 0.3275, 0.9658], ["O", 0.0403, 0.9841, 0.7939], ["O", 0.4891, 0.0012, 0.6178], ["O", 0.371, 0.6726, 0.966], ["Ga", 0.1527, 0.3317, 0.6579], ["O", 0.7393, 0.2109, 0.9271], ["P", 0.4251, 0.375, 0.6923], ["P", 0.214, 0.3546, 0.8378], ["O", 0.1872, 0.4601, 0.8239], ["O", 0.8429, 0.625, 0.6198], ["O", 0.1335, 0.8, 0.722]]}, "definitions": "The barrier for holes is the channel's valence edge less the insulator's, and that for electrons is the insulator's conduction edge less the channel's. By our own rule, the glass's valence edge passes over one filled level for every 20 anions, which in oxides usually puts it 0.2 to 0.7 eV under the highest, and with nitrogen can put it further. Its conduction edge passes over up to as many empty levels that are spread over fewer than ten atoms.", "run_times": ["r²SCAN and HSE06 on the channel's crystal (8 atoms): 8 s on 16 vCPUs (Intel Xeon).", "melt, quench and vibrations of the glass with PET-MAD, 6 runs (118 atoms): 2,053 to 2,282 s each on 4 vCPUs (AMD EPYC).", "r²SCAN relaxation of the glass in the DFT code, 6 runs (118 atoms): 238 to 796 s each on 16 vCPUs (AMD EPYC, Intel Xeon).", "levels of the glass in the DFT code, once with HSE06 and twice with dielectric-dependent PBE0, 6 runs (118 atoms): 282 to 841 s each on 16 vCPUs (AMD EPYC, Intel Xeon).", "melt and quench of the insulator on the channel with PET-MAD, 10 runs (285 atoms): 935 to 1,961 s each on 16 vCPUs (AMD EPYC).", "r²SCAN relaxation of the stack in the DFT code, 10 runs (381 atoms): 214 to 496 s each on 16 vCPUs (AMD EPYC, Intel Xeon)."]}